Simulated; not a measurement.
{"film": "amorphous Ga–Zn oxide (Ga:Zn = 1:1)", "defect": "an oxygen vacancy", "series": "Oxygen vacancies in amorphous Ga–Zn oxide (Ga:Zn = 1:1), from site to site", "method": "Plane-wave PAW DFT in our DFT code, at the one k-point (¼, ¼, ¼) and at the film's own fixed lattice. r²SCAN found the structures, with the middle of a smooth cutoff at 330 eV in the searches and then at 540 eV. HSE06, DD-PBE0 and HISS are single points at those structures, at 510 eV. DD-PBE0 has 1/ε∞ = 0.306 of exact exchange, by the film's calculated ε∞, and HISS is a double range-separated hybrid. An even number of electrons was relaxed without spin, and then tested for a lower magnetic state in r²SCAN, but in the hybrids only at saddles with a narrow gap. \"HSE06, relaxed\" is no single point, but has each structure converged again in HSE06. At each charge DFT relaxed starting structures about the site, and for a full shell that stayed there a learned potential proposed more. The lowest form at the site was taken, which needn't be the lowest in the cell. Where hops were searched, it then settled, step by step, into any lower minimum that it reaches with its electrons kept, either over less than 0.2 eV or, if that minimum is no hop away, by a way no higher than its lowest hop. Values are for the settled form unless they say otherwise. A vacancy lies at that O site of the perfect film which is left over when all O are matched to those by the least movement, so it can move while trapped electrons stay on some of the same metals. An ionised one often settles at another site, and its main level then includes that move. Annealing, which wasn't done, would let an ionised one find lower sites and the glass close up further about it, and so raise its levels. A formation energy has the Fermi level at the conduction edge, counts O from ½O₂ and H from ½H₂ at rest, and has Kumagai and Oba's correction for a charge's images. A level (q/q′) is the Fermi level at which those charges tie. Levels are counted from the same method's conduction edge in the perfect cell, with its atoms at rest, so a negative one is in the gap and a positive one in the band. That edge is at Γ, from a 2×2×2 mesh. Electrons that spread over more than a quarter of the atoms are the band's, and give no value. Atoms' shares and charges, lengths and harmonic wavenumbers are r²SCAN's. A free energy adds the ideal gas and three modes for each atom that comes or goes, and no other change in the film's vibrations or edges. To see whether the glass itself had relaxed, each full shell's form was undone, with any missing O put back in the best of up to 25 holes. A form one hop away wasn't, and may include such a gain. It's the end of one of the lowest few hops, and others may end lower. In, Ga and Zn count as bonded to O within 2.65, 2.35 and 2.5 Å, and to H within 2.45, 2.2 and 2.25. A bond to O is broken or made if it passes that by 0.15 Å on both sides. Coordinates are in Å from the O, the vacant site, the H or the middle of two H.", "film's_making": "The film is modelled by 8 cubic, periodic and stoichiometric cells of 162 atoms, with no surface and no hydrogen of their own. A learned potential cooled each from a melt, at 10 K/ps from 1,900 to 700 K, at no pressure. r²SCAN relaxed the cells to zero pressure, though a cube keeps a shear stress of about 1 GPa, and aged them: it put a vacancy (neutral, and +2) or a proton at each O, or a hydride beside each metal atom, relaxed, undid that and relaxed again, and kept any form that was over 0.04 eV lower with no O–O or metal–metal bond. A wider search can still find lower ones. A sputtered or ALD film isn't made so, and its structure may differ.", "known_errors": "At 34 sites r²SCAN's search was repeated with twice the effort and another seed. Of their 60 forms, 49 kept their energy within 0.05 eV. Seven came out lower, by up to 0.4 eV (about 30% of r²SCAN's gap), and four higher, by up to 0.75. Forms in five compositions were relaxed again in cells eight times as large, in r²SCAN at the lower cutoff and with no new search. Some bare vacancies then gave their electrons to the band, and fell by 0.4 to 1.5 eV (30% of r²SCAN's gap or more), so the small cell can hold forms that a film wouldn't. They were all three neutral ones whose filled level lay within 0.3 eV of the conduction edge, three of 13 from there to 0.7, and seven of nine at +1 within 0.6, but none of 13 deeper forms. With electrons kept at the defect, 39 levels moved by 0.05 eV (root mean square; 4% of that gap), and 81 formation energies by 0.06, but 20 others, in which more than five atoms move over 0.5 Å, by 0.18 (15%). At the same structures, 16 r²SCAN levels differed in VASP by 0.04 eV, and 40 formation energies by 0.07 (root mean squares; 3 and 5% of the gap). From each method's conduction edge, 29 levels lay on average 0.57 eV higher in r²SCAN than in the RPA with G₀W₀'s edge, and 0.40 higher in HSE06 (19 and 14% of G₀W₀'s gap). DD-PBE0's and HISS's differed from the RPA's by 2 and 5% of it (root mean squares), though their gaps are 17% wider. Where the ionised vacancy barely stays at its site, how far it settles depends on the search. ", "lab_check": "We found no measured thermodynamic level or formation energy of this defect in an amorphous film, so those and their trends with composition are unchecked. In crystalline ZnO, each method makes the vacancy deep, with no stable +1 charge, as is observed. Its filled level's depth there was 32% (1.0 eV) less than its absorption peak's energy in HSE06, which misses our bar of 0.8 eV, and 9 to 11% less in DD-PBE0 and HISS. With no bar set, 53 neutral vacancies' filled levels in amorphous InGaZnO₄ were compared with the mean optical depths of states in two sorts of transistor, which were put down to vacancies only by comparison with DFT. On average HSE06's were 17 and 31% too shallow, DD-PBE0's 36 and 13% too deep, and HISS's within 15%. HSE06's gap of amorphous InGaZnO₄ is 21% under measured ones, and DD-PBE0's and HISS's are 8 to 9% over.", "cell": {"atoms": "Ga36 Zn36 O90", "side_Å": 12.66, "film's_density_g/cm³": 5.17}, "site": "cell 6, site 135 (GaZn3), an O that was chosen at random, apart from its cell's others", "that_O_in_the_perfect_film": {"its_metals_(and_how_many_O_each_has)": "Ga at 1.90 Å (5 O), Zn at 1.95 Å (4 O), Zn at 1.95 Å (4 O), Zn at 1.98 Å (4 O)", "Bader_charge_e": -1.29, "electron's_potential_energy_over_the_mean_at_O_eV": -0.21, "atoms_within_3.5_Å_xyz": "O 0.00 0.00 0.00; Ga 0.50 0.93 1.58; Zn -1.45 1.05 -0.76; Zn 0.12 -1.76 0.82; Zn 1.01 -0.20 -1.69; O -0.10 -0.76 2.51; O -0.73 0.44 -2.56; O 1.37 2.38 0.59; O -0.87 2.01 2.22; O 2.11 -2.24 0.89; O 1.57 -2.18 -1.94; O -0.96 2.87 -1.43; O 2.72 0.54 -1.99; O 2.13 0.82 2.55"}, "cell's_gap_eV": {"r²SCAN": 1.76, "HSE06": 2.97, "DD-PBE0": 4.23, "HISS": 3.91, "HSE06, relaxed": 2.98}, "calculated_static_permittivity_in_the_correction": 10.8, "charges": [{"charge": "+2", "starting_structures": "27, of which 3 went to another place or bonding", "film's_change": {"furthest_move": "Zn by 0.46 Å"}, "atoms_within_3.5_Å_xyz": "Ga 0.56 1.05 1.76; Zn 0.32 -1.98 0.87; Zn -1.79 1.11 -1.01; O 0.02 -0.68 2.25; O 1.32 2.01 0.37; Zn 1.14 -0.26 -2.14; O -0.68 0.38 -2.40; O -0.84 2.08 2.28; O 2.21 -2.27 0.84; O -0.98 2.84 -1.42; O 1.61 -2.20 -2.00; O 2.79 0.54 -2.03", "formation_energy_eV": {"r²SCAN": 5.89, "HSE06": 6.37, "DD-PBE0": 7.55, "HISS": 7.55, "HSE06, relaxed": 6.39}, "of_which_the_images'_correction_in_r²SCAN_eV": 0.58, "a_lower_form_one_hop_away": {"hop": "the vacancy moves", "barrier_in_r²SCAN_eV": 0.33, "formation_energy_eV": {"r²SCAN": 3.96, "HSE06": 4.38, "DD-PBE0": 5.51, "HISS": 5.43, "HSE06, relaxed": 4.4}}}, {"charge": "+1", "starting_structures": "5", "trapped_electrons": {"of_the_highest_filled_level": "Zn with 3 O has 16% (and gains 0.23 e), Zn with 3 O has 15% (and gains 0.21 e), Zn with 3 O has 9% (and gains 0.13 e), Ga with 4 O has 8% (and gains 0.20 e)", "closest_of_those_metals": "Zn–Ga at 2.90 Å, against 2.83 in the perfect film"}, "film's_change": {"furthest_move": "O by 0.35 Å"}, "trapped_electrons'_Kohn–Sham_level_eV": {"r²SCAN": -1.29, "HSE06": -1.96, "DD-PBE0": -3.07, "HISS": -2.52, "HSE06, relaxed": -1.89}, "formation_energy_eV": {"r²SCAN": 5.25, "HSE06": 5.42, "DD-PBE0": 6.07, "HISS": 6.27, "HSE06, relaxed": 5.42}, "of_which_the_images'_correction_in_r²SCAN_eV": 0.16}, {"charge": "0", "starting_structures": "33", "trapped_electrons": {"of_the_highest_filled_level": "Zn with 3 O has 14% (and gains 0.41 e), Zn with 3 O has 14% (and gains 0.40 e), Zn with 3 O has 9% (and gains 0.23 e)", "closest_of_those_metals": "Zn–Zn at 2.63 Å, against 2.91 in the perfect film"}, "film's_change": {"furthest_move": "Zn by 0.64 Å", "move_over_0.5_Å": "1 Zn", "bonds_broken": "1 Zn–O", "bonds_made": "1 Zn–O"}, "atoms_within_3.5_Å_xyz": "Zn -1.18 0.80 -0.58; Zn 0.11 -1.50 0.59; Zn 1.00 -0.29 -1.56; Ga 0.49 0.95 1.59; O -0.11 -0.72 2.43; O -0.68 0.36 -2.50; O 1.38 2.24 0.47; O 2.08 -2.18 0.85; O -0.80 2.07 2.27; O -0.94 2.76 -1.37; O -0.71 -3.24 0.39; O 2.68 0.49 -1.93; O 1.55 -2.23 -1.96; O -2.94 1.64 -0.16; O 2.13 0.87 2.55", "trapped_electrons'_Kohn–Sham_level_eV": {"r²SCAN": -1.48, "HSE06": -2.24, "DD-PBE0": -3.36, "HISS": -2.84, "HSE06, relaxed": -2.19}, "formation_energy_eV": {"r²SCAN": 4.24, "HSE06": 4.09, "DD-PBE0": 4.23, "HISS": 4.58, "HSE06, relaxed": 4.08}, "a_lower_form_one_hop_away": {"hop": "the vacancy moves", "barrier_in_r²SCAN_eV": 1.89, "formation_energy_eV": {"r²SCAN": 3.48, "HSE06": 3.3, "DD-PBE0": 3.39, "HISS": 3.65, "HSE06, relaxed": 3.3}}}], "level_(+2/0)_from_the_conduction_edge_eV": {"r²SCAN": -0.83, "HSE06": -1.14, "DD-PBE0": -1.66, "HISS": -1.49, "HSE06, relaxed": -1.15}, "that_level_with_the_lower_forms_one_hop_away_eV": {"r²SCAN": -0.24, "HSE06": -0.54, "DD-PBE0": -1.06, "HISS": -0.89, "HSE06, relaxed": -0.55}, "stable_charge_at_the_conduction_edge,_before_any_hop": {"r²SCAN": "0", "HSE06": "0", "DD-PBE0": "0", "HISS": "0", "HSE06, relaxed": "0"}, "those_methods_agree_on_it": true, "levels_with_every_charge_at_the_chosen_site_eV": {"(+2/+1)": {"r²SCAN": -0.64, "HSE06": -0.95, "DD-PBE0": -1.47, "HISS": -1.28, "HSE06, relaxed": -0.96}, "(+1/0)": {"r²SCAN": -1.01, "HSE06": -1.33, "DD-PBE0": -1.85, "HISS": -1.69, "HSE06, relaxed": -1.34}}, "correlation_energy_U_there,_the_second_electron's_level_less_the_first's_eV": {"r²SCAN": -0.37, "HSE06": -0.38, "DD-PBE0": -0.37, "HISS": -0.4, "HSE06, relaxed": -0.38}, "notes": ["At charge +1, the program warns of unconfirmed_state in HSE06, DD-PBE0, HISS and relaxed HSE06."], "note_on_the_runs": "A run of rough relaxations has up to four, with the time of all and the steps of the longest.", "run_times": ["rough r²SCAN relaxations of a search, in our DFT code, 25 runs (161 to 162 atoms): 56 to 1,269 s each on 4 vCPUs (AMD EPYC, Intel Xeon).", "relaxations with a learned potential, and not DFT, 2 runs (161 atoms): 6 s each on one shared H100.", "r²SCAN relaxation and single point, in our DFT code, 4 runs (161 to 162 atoms): 163 to 788 s each on 8 vCPUs (AMD EPYC, Intel Xeon).", "single points in HSE06, DD-PBE0, HISS, with the search for lower states, in our DFT code, 4 runs (161 to 162 atoms): 40 to 174 s each on one H100.", "HSE06 relaxation and single point, in our DFT code, 4 runs (161 to 162 atoms): 20 to 78 s each on one H100.", "the molecule O₂ in each method, in our DFT code (2 atoms): 79 s on one H200.", "r²SCAN force constants by finite differences, in our DFT code (162 atoms): 181 s on 8 vCPUs (AMD EPYC).", "single points in r²SCAN, HSE06, DD-PBE0, HISS, with the search for lower states, in our DFT code (162 atoms): 131 s on one H100.", "single points in HSE06, with the search for lower states, in our DFT code (162 atoms): 38 s on one H100."]}